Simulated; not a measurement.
{"formula": "La2MoC2", "space_group": "Pnma", "property": "Bader charges", "method": {"name": "r²SCAN, with Bader's analysis of the density", "program": "our DFT code", "known_error": "In our tests on over 100 crystals, our DFT code's and VASP's mean charges of an element differed by 0.01 e in the median, and by about 0.3 e at most, in perchlorates, where our DFT code's match a calculation with all the electrons."}, "notes": ["Sites are numbered by element in the order of the structure's list, and are given only where an element's atoms differ by 0.05 e or more.", "A Bader charge is not an oxidation state: in a salt it's usually smaller, and in an alloy it also counts how the atoms share the space.", "Our own script averages the atoms' charges, and gives any maximum of the density on a bond between two like atoms of a non-metal or metalloid to those atoms.", "Electrons between the atoms, as in an electride, count as an atom's unless the density has a maximum there."], "structure": {"cell": {"a": 6.84, "b": 5.508, "c": 10.583}, "sites": [["La", "4c", 0.032, 0.25, 0.2155], ["La", "4c", 0.1911, 0.25, 0.5491], ["Mo", "4c", 0.226, 0.25, 0.8558], ["C", "4c", 0.3011, 0.25, 0.0313], ["C", "4c", 0.4611, 0.25, 0.7427]], "relaxed_in": "r²SCAN", "starting_structure": "a calculated one from the Alexandria database"}, "values": {"mean_charges_e": {"La": 1.45, "Mo": 0.54, "C": -1.72}, "charges_of_unlike_sites_e": {"La1": 1.34, "La2": 1.56}, "mean_basin_volumes_Å3": {"La": 22.6, "Mo": 20.5, "C": 16.9}}, "ground_state": {"method": "r²SCAN", "program": "our DFT code", "energy_above_hull_meV_per_atom": 34, "magnetic_order": "none"}, "notes_on_the_results": {"notes": ["The remaining notes are on the crystal's structure and ground state.", "The crystal lies 34 meV per atom above another structure of this formula, one built by analogy with a form of Pr₂MoC₂, in space group P4_2/mnm."]}, "run_times": {"this_property": ["Our DFT code, r²SCAN single point with Bader charges (20 atoms, 240 k-points): 31 s on 16 vCPUs (Intel Xeon)."]}}